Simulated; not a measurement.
{"material": "β-AlGaO₃/β-Al₁.₂₅In₀.₂₅Ga₀.₅O₃ on β-Al₁.₂₅In₀.₂₅Ga₀.₅O₃(001)", "family": "junctions of β-Ga₂O₃'s alloys", "design": {"substrate": "beta-Al1.25In0.25Ga0.5O3", "face": "001", "first": "beta-AlGaO3", "second": "beta-Al1.25In0.25Ga0.5O3"}, "junction": "β-AlGaO₃/β-Al₁.₂₅In₀.₂₅Ga₀.₅O₃ on β-Al₁.₂₅In₀.₂₅Ga₀.₅O₃(001)", "structure": "β-gallia", "substrate": "β-Al₁.₂₅In₀.₂₅Ga₀.₅O₃", "face": "(001)", "method": {"program": "dft", "version": "0.2.0 for most permittivities and relaxations of superlattices", "settings": "PAW at 520 eV. Each layer is relaxed in r²SCAN as a strained bulk crystal. Its band edges are those of a dielectric-dependent hybrid, which is PBE0 with its share of exact exchange set once to the inverse of the layer's electronic permittivity in r²SCAN. r²SCAN adds the shifts from a finer k-mesh and from spin–orbit coupling. The potentials at the atoms of an r²SCAN superlattice line up the two layers, whose middles are held while the interfaces relax, and the barriers are the mean of its two interfaces'."}, "check_against_measurements": {"summary": "The barrier for electrons was compared with 10 measured junctions of β-(Al,Ga)₂O₃ on β-Ga₂O₃ (Bhuiyan et al., 2020, 2021 and 2023; Wakabayashi et al., 2018), each a valence offset from photoemission plus measured gaps, with up to 52% Al, which was rounded to eighths. Its mean error was 0.07 eV in a value and 0.12 eV in a change between two junctions, but nine of the ten come from one laboratory and are uncertain by 0.15 to 0.2 eV, and four are on (100), which isn't offered here since its calculated value depends by up to 0.2 eV on where the alloy's cell is cut. The barrier for holes, on which the type of alignment rests, failed its check, and the face's effect, alloys with In or more Al, other substrates and the gaps are unchecked.", "properties": {"barrier for electrons": {"bar": "met", "least_change_taken_as_resolved": "0.2 eV"}}, "failed": {"barrier for holes": "an error in a change of 0.133 eV, against a bar of 0.06 and 0.125 for predicting no change"}}, "warnings": "An alloy is one small ordered cell, the interfaces are undoped, and the atoms don't vibrate. Whether a layer could be grown, or would relax its strain, separate or take another structure, is untested.", "definitions": "The barrier for electrons is the second layer's conduction edge less the first's, and that for holes is the first's valence edge less the second's. Of the four methods, the last is the result, and the only one that the check against measurements speaks of. The substrate only sets the lattice in the plane. Strain is positive under tension, against a lattice that in an alloy is interpolated linearly between calculated ones.", "barriers_from_the_first_layer_into_the_second_eV": {"r²SCAN": {"electrons": -0.233, "holes": 0.037}, "HSE06": {"electrons": -0.27, "holes": 0.044}, "dielectric-dependent hybrid": {"electrons": -0.268, "holes": 0.077}, "that hybrid with spin–orbit coupling": {"electrons": -0.267, "holes": 0.077}}, "calculated_alignment": "between straddling and staggered, as one barrier is under 0.1 eV", "layers": [{"material": "β-AlGaO₃", "is_an_ordered_model_of_an_alloy": true, "strains_along_the_cell_vectors_in_the_plane_percent": [1.05, 1.04], "principal_strains_in_the_plane_percent": [1.04, 1.05], "strain_along_the_growth_percent": -0.75, "mean_bonds_A": {"Al–O": 1.942, "Ga–O in tetrahedra": 1.848}, "electronic_permittivity_r2scan": 3.35, "share_of_exact_exchange": 0.298, "orbitals_of_the_edges_r2scan": {"valence": {"O 2p": 0.981, "Ga 4p": 0.008}, "conduction": {"O 2s": 0.308, "O 2p": 0.056, "Al 3s": 0.203, "Ga 4s": 0.427}}, "gap_eV": {"r²SCAN": 3.826, "HSE06": 4.954, "dielectric-dependent hybrid": 6.187, "that hybrid with spin–orbit coupling": 6.187}, "structure_before_relaxing_A": {"symbols": ["O", "O", "O", "O", "O", "O", "O", "O", "O", "O", "O", "O", "Al", "Al", "Al", "Al", "Ga", "Ga", "Ga", "Ga"], "cell": [[12.157, 0.0, 0.0], [0.0, 3.005, 0.0], [-1.366919, 0.0, 5.511499]], "positions": [[1.855544, 0.0, 0.606265], [7.934044, 1.5025, 0.606265], [5.678574, 0.0, 1.416455], [11.757074, 1.5025, 1.416455], [9.456495, 0.0, 2.408525], [3.377995, 1.5025, 2.408525], [1.333586, 0.0, 3.102974], [7.412086, 1.5025, 3.102974], [5.111507, 0.0, 4.095044], [-0.966993, 1.5025, 4.095044], [8.934537, 0.0, 4.905234], [2.856037, 1.5025, 4.905234], [7.594407, 0.0, 1.730611], [1.515907, 1.5025, 1.730611], [3.195674, 0.0, 3.780888], [9.274174, 1.5025, 3.780888], [10.782652, 0.0, 1.129857], [4.704152, 1.5025, 1.129857], [0.007429, 0.0, 4.381642], [6.085929, 1.5025, 4.381642]]}, "structure_after_relaxing_A": {"symbols": ["O", "O", "O", "O", "O", "O", "O", "O", "O", "O", "O", "O", "Al", "Al", "Al", "Al", "Ga", "Ga", "Ga", "Ga"], "cell": [[12.157, 0.0, 0.0], [0.0, 3.005, 0.0], [-1.425679, 0.0, 5.504237]], "positions": [[1.80412, -0.0, 0.63837], [7.88262, 1.5025, 0.63837], [5.729369, -0.0, 1.43974], [11.807869, 1.5025, 1.43974], [9.393944, -0.0, 2.40143], [3.315444, 1.5025, 2.40143], [1.337377, -0.0, 3.102807], [7.415877, 1.5025, 3.102807], [5.001952, -0.0, 4.064497], [-1.076548, 1.5025, 4.064497], [8.927201, -0.0, 4.865867], [2.848701, 1.5025, 4.865867], [7.574526, -0.0, 1.743274], [1.496026, 1.5025, 1.743274], [3.156795, -0.0, 3.760963], [9.235295, 1.5025, 3.760963], [10.784231, -0.0, 1.140639], [4.705731, 1.5025, 1.140639], [-0.05291, -0.0, 4.363598], [6.02559, 1.5025, 4.363598]]}}, {"material": "β-Al₁.₂₅In₀.₂₅Ga₀.₅O₃", "is_an_ordered_model_of_an_alloy": true, "strains_along_the_cell_vectors_in_the_plane_percent": [0.0, 0.0], "principal_strains_in_the_plane_percent": [0.0, 0.0], "strain_along_the_growth_percent": 0.24, "mean_bonds_A": {"In–O": 2.127, "Al–O": 1.951, "Al–O in tetrahedra": 1.783, "Ga–O in tetrahedra": 1.837}, "electronic_permittivity_r2scan": 3.31, "share_of_exact_exchange": 0.302, "orbitals_of_the_edges_r2scan": {"valence": {"O 2p": 0.978, "Al 3p": 0.013}, "conduction": {"O 2s": 0.277, "O 2p": 0.115, "In 5s": 0.178, "In 5p": 0.007, "Al 3s": 0.153, "Al 3p": 0.015, "Ga 4s": 0.251}}, "gap_eV": {"r²SCAN": 3.63, "HSE06": 4.727, "dielectric-dependent hybrid": 5.996, "that hybrid with spin–orbit coupling": 5.997}, "structure_before_relaxing_A": {"symbols": ["O", "O", "O", "O", "O", "O", "O", "O", "O", "O", "O", "O", "In", "Al", "Al", "Al", "Al", "Ga", "Al", "Ga"], "cell": [[12.157, 0.0, 0.0], [0.0, 3.005, 0.0], [-1.338045, 0.0, 5.584952]], "positions": [[1.85872, 0.0, 0.614345], [7.93722, 1.5025, 0.614345], [5.685994, 0.0, 1.435333], [11.764494, 1.5025, 1.435333], [9.469113, 0.0, 2.440624], [3.390613, 1.5025, 2.440624], [1.349842, 0.0, 3.144328], [7.428342, 1.5025, 3.144328], [5.132961, 0.0, 4.149619], [-0.945539, 1.5025, 4.149619], [8.960235, 0.0, 4.970607], [2.881735, 1.5025, 4.970607], [7.603474, 0.0, 1.753675], [1.524974, 1.5025, 1.753675], [3.215481, 0.0, 3.831277], [9.293981, 1.5025, 3.831277], [10.788571, 0.0, 1.144915], [4.710071, 1.5025, 1.144915], [0.030384, 0.0, 4.440037], [6.108884, 1.5025, 4.440037]]}, "structure_after_relaxing_A": {"symbols": ["O", "O", "O", "O", "O", "O", "O", "O", "O", "O", "O", "O", "In", "Al", "Al", "Al", "Al", "Ga", "Al", "Ga"], "cell": [[12.157, 0.0, 0.0], [0.0, 3.005, 0.0], [-1.33636, 0.0, 5.598608]], "positions": [[1.781895, 0.0, 0.632279], [8.02589, 1.5025, 0.440901], [5.528732, -0.0, 1.351155], [11.791018, 1.5025, 1.472352], [9.675815, -0.0, 2.553609], [3.253768, 1.5025, 2.416206], [1.29889, -0.0, 3.162443], [7.54991, 1.5025, 3.334275], [4.990582, 0.0, 4.053315], [-0.838173, 1.5025, 4.232874], [9.197922, 0.0, 5.073913], [2.820549, 1.5025, 4.861966], [7.615483, -0.0, 1.792158], [1.451341, 1.5025, 1.772795], [3.123302, 0.0, 3.749838], [9.462925, 1.5025, 3.955941], [10.890928, 0.0, 1.213238], [4.523482, 1.5025, 1.050458], [0.057184, 0.0, 4.491471], [6.00496, 1.5025, 4.37489]]}}], "superlattice": {"thicknesses_A": {"β-Al₁.₂₅In₀.₂₅Ga₀.₅O₃": 14.0, "β-AlGaO₃": 13.8}, "atoms_held": [1, 4, 7, 10, 13, 16, 19, 21, 23, 25, 26, 28, 31, 34, 37, 39, 41, 44, 46, 48, 51, 53, 54, 56, 58, 60, 63, 66, 69, 72, 75, 78, 80, 82, 85, 88, 91, 93, 95, 98], "structure_before_relaxing_A": {"symbols": ["O", "O", "O", "O", "O", "O", "O", "O", "O", "O", "O", "O", "O", "O", "O", "O", "O", "O", "O", "O", "O", "O", "O", "O", "O", "O", "O", "O", "O", "O", "In", "In", "In", "Al", "Al", "Al", "Al", "Al", "Al", "Al", "Al", "Al", "Al", "Ga", "Ga", "Ga", "Al", "Al", "Ga", "Ga", "O", "O", "O", "O", "O", "O", "O", "O", "O", "O", "O", "O", "O", "O", "O", "O", "O", "O", "O", "O", "O", "O", "O", "O", "O", "O", "O", "O", "O", "O", "Al", "Al", "Al", "Al", "Al", "Al", "Al", "Al", "Al", "Al", "Ga", "Ga", "Ga", "Ga", "Ga", "Ga", "Ga", "Ga", "Ga", "Ga"], "cell": [[12.157, 0.0, 0.0], [0.0, 3.005, 0.0], [5.251902, 0.0, 27.757112]], "positions": [[1.781895, 0.0, 0.632279], [12.602535, 0.0, 6.230887], [11.266175, 0.0, 11.829495], [8.02589, 1.5025, 0.440901], [6.68953, 1.5025, 6.039509], [5.35317, 1.5025, 11.638117], [5.528732, 0.0, 1.351155], [4.192372, 0.0, 6.949763], [2.856012, 0.0, 12.548371], [11.791018, 1.5025, 1.472352], [10.454658, 1.5025, 7.07096], [9.118298, 1.5025, 12.669568], [9.675815, 0.0, 2.553609], [8.339455, 0.0, 8.152217], [7.003095, 0.0, 13.750825], [3.253768, 1.5025, 2.416206], [1.917408, 1.5025, 8.014814], [12.738048, 1.5025, 13.613422], [1.29889, 0.0, 3.162443], [12.11953, 0.0, 8.761051], [7.54991, 1.5025, 3.334275], [6.21355, 1.5025, 8.932883], [4.990582, 0.0, 4.053315], [3.654222, 0.0, 9.651923], [11.318827, 1.5025, 4.232874], [9.982467, 1.5025, 9.831482], [9.197922, 0.0, 5.073913], [7.861562, 0.0, 10.672521], [2.820549, 1.5025, 4.861966], [13.641189, 1.5025, 10.460574], [7.615483, 0.0, 1.792158], [6.279123, 0.0, 7.390766], [4.942763, 0.0, 12.989374], [1.451341, 1.5025, 1.772795], [12.271981, 1.5025, 7.371403], [10.935621, 1.5025, 12.970011], [3.123302, 0.0, 3.749838], [1.786942, 0.0, 9.348446], [9.462925, 1.5025, 3.955941], [8.126565, 1.5025, 9.554549], [10.890928, 0.0, 1.213238], [9.554568, 0.0, 6.811846], [8.218208, 0.0, 12.410454], [4.523482, 1.5025, 1.050458], [3.187122, 1.5025, 6.649066], [14.007762, 1.5025, 12.247674], [12.214184, 0.0, 4.491471], [10.877824, 0.0, 10.090079], [6.00496, 1.5025, 4.37489], [4.6686, 1.5025, 9.973498], [9.907381, 0.0, 17.387008], [8.481701, 0.0, 22.891246], [3.828881, 1.5025, 17.387008], [14.560202, 1.5025, 22.891246], [13.83263, 0.0, 18.188379], [12.40695, 0.0, 23.692615], [7.75413, 1.5025, 18.188379], [6.328451, 1.5025, 23.692615], [5.340204, 0.0, 19.150068], [16.071525, 0.0, 24.654306], [11.418704, 1.5025, 19.150068], [9.993025, 1.5025, 24.654306], [10.866317, 0.0, 14.347208], [9.440638, 0.0, 19.851445], [8.014959, 0.0, 25.355682], [4.787817, 1.5025, 14.347208], [15.519138, 1.5025, 19.851445], [14.093458, 1.5025, 25.355682], [14.530892, 0.0, 15.308898], [13.105212, 0.0, 20.813135], [11.679533, 0.0, 26.317372], [8.452392, 1.5025, 15.308898], [7.026713, 1.5025, 20.813135], [5.601034, 1.5025, 26.317372], [6.299141, 0.0, 16.110268], [4.873462, 0.0, 21.614506], [15.604783, 0.0, 27.118742], [12.377641, 1.5025, 16.110268], [10.951962, 1.5025, 21.614506], [9.526282, 1.5025, 27.118742], [3.520787, 0.0, 18.491912], [14.252108, 0.0, 23.99615], [9.599286, 1.5025, 18.491912], [8.173607, 1.5025, 23.99615], [12.685734, 0.0, 15.005364], [11.260056, 0.0, 20.509602], [9.834376, 0.0, 26.013838], [6.607235, 1.5025, 15.005364], [5.181556, 1.5025, 20.509602], [15.912877, 1.5025, 26.013838], [6.730491, 0.0, 17.889278], [5.304813, 0.0, 23.393514], [12.808992, 1.5025, 17.889278], [11.383312, 1.5025, 23.393514], [9.47603, 0.0, 15.607999], [8.05035, 0.0, 21.112236], [6.624671, 0.0, 26.616473], [3.39753, 1.5025, 15.607999], [14.128851, 1.5025, 21.112236], [12.703172, 1.5025, 26.616473]]}, "structure_after_relaxing_A": {"symbols": ["O", "O", "O", "O", "O", "O", "O", "O", "O", "O", "O", "O", "O", "O", "O", "O", "O", "O", "O", "O", "O", "O", "O", "O", "O", "O", "O", "O", "O", "O", "In", "In", "In", "Al", "Al", "Al", "Al", "Al", "Al", "Al", "Al", "Al", "Al", "Ga", "Ga", "Ga", "Al", "Al", "Ga", "Ga", "O", "O", "O", "O", "O", "O", "O", "O", "O", "O", "O", "O", "O", "O", "O", "O", "O", "O", "O", "O", "O", "O", "O", "O", "O", "O", "O", "O", "O", "O", "Al", "Al", "Al", "Al", "Al", "Al", "Al", "Al", "Al", "Al", "Ga", "Ga", "Ga", "Ga", "Ga", "Ga", "Ga", "Ga", "Ga", "Ga"], "cell": [[12.157, 0.0, 0.0], [0.0, 3.005, 0.0], [5.251902, 0.0, 27.757112]], "positions": [[1.791853, 0.0, 0.682754], [12.602535, 0.0, 6.230887], [11.286328, -0.0, 11.814502], [8.083427, 1.5025, 0.434541], [6.68953, 1.5025, 6.039509], [5.33495, 1.5025, 11.62332], [5.539064, 0.0, 1.401187], [4.192372, 0.0, 6.949763], [2.817036, -0.0, 12.521959], [11.780747, 1.5025, 1.440156], [10.454658, 1.5025, 7.07096], [9.123294, 1.5025, 12.666305], [9.681375, 0.0, 2.555201], [8.339455, 0.0, 8.152217], [6.943994, -0.0, 13.674026], [3.252603, 1.5025, 2.435844], [1.917408, 1.5025, 8.014814], [12.747401, 1.5025, 13.625545], [1.294221, 0.0, 3.168002], [12.11953, 0.0, 8.761051], [7.550083, 1.5025, 3.328871], [6.21355, 1.5025, 8.932883], [4.986798, -0.0, 4.072874], [3.654222, 0.0, 9.651923], [11.321588, 1.5025, 4.22888], [9.982467, 1.5025, 9.831482], [9.197922, 0.0, 5.073913], [7.862085, -0.0, 10.662818], [2.820549, 1.5025, 4.861966], [13.631061, 1.5025, 10.449369], [7.628658, 0.0, 1.777536], [6.279123, 0.0, 7.390766], [4.874714, -0.0, 12.952553], [1.438232, 1.5025, 1.801361], [12.271981, 1.5025, 7.371403], [10.954256, 1.5025, 12.952042], [3.128365, 0.0, 3.757769], [1.786942, 0.0, 9.348446], [9.461364, 1.5025, 3.952124], [8.126565, 1.5025, 9.554549], [10.868042, 0.0, 1.188082], [9.554568, 0.0, 6.811846], [8.2119, -0.0, 12.393796], [4.539219, 1.5025, 1.089788], [3.187122, 1.5025, 6.649066], [13.978164, 1.5025, 12.236388], [12.214184, 0.0, 4.491471], [10.879449, -0.0, 10.07951], [6.00496, 1.5025, 4.37489], [4.665297, 1.5025, 9.95815], [9.933723, -0.0, 17.40618], [8.481701, 0.0, 22.891246], [3.813369, 1.5025, 17.395268], [14.560202, 1.5025, 22.891246], [13.83263, 0.0, 18.188379], [12.414414, -0.0, 23.710926], [7.75413, 1.5025, 18.188379], [6.3252, 1.5025, 23.673385], [5.340204, 0.0, 19.150068], [16.089155, 0.0, 24.679787], [11.418704, 1.5025, 19.150068], [9.982148, 1.5025, 24.636126], [10.825166, -0.0, 14.317831], [9.440638, 0.0, 19.851445], [7.994211, 0.0, 25.331292], [4.809122, 1.5025, 14.498447], [15.519138, 1.5025, 19.851445], [14.123183, 1.5025, 25.350254], [14.502161, -0.0, 15.259127], [13.105212, 0.0, 20.813135], [11.627799, 0.0, 26.306186], [8.505111, 1.5025, 15.361052], [7.026713, 1.5025, 20.813135], [5.639972, 1.5025, 26.320904], [6.35978, 0.0, 16.123342], [4.873462, 0.0, 21.614506], [15.709547, 0.0, 27.212393], [12.36561, 1.5025, 16.095746], [10.951962, 1.5025, 21.614506], [9.438712, 1.5025, 27.064416], [3.520787, 0.0, 18.491912], [14.285448, 0.0, 24.001596], [9.599286, 1.5025, 18.491912], [8.155115, 1.5025, 23.985351], [12.640783, -0.0, 14.968482], [11.260056, 0.0, 20.509602], [9.792734, 0.0, 25.975939], [6.69058, 1.5025, 15.039417], [5.181556, 1.5025, 20.509602], [15.942352, 1.5025, 26.082888], [6.738055, 0.0, 17.902856], [5.304813, 0.0, 23.393514], [12.799506, 1.5025, 17.88312], [11.383312, 1.5025, 23.393514], [9.504784, -0.0, 15.633079], [8.05035, 0.0, 21.112236], [6.644093, 0.0, 26.642956], [3.337189, 1.5025, 15.641502], [14.128851, 1.5025, 21.112236], [12.671361, 1.5025, 26.510438]]}}, "run_times": ["r²SCAN relaxation of a strained layer in the DFT code, 2 runs (20 atoms): 47 to 56 s each on 16 vCPUs (AMD EPYC, Intel Xeon).", "r²SCAN bands and permittivity of a strained layer in the DFT code, 2 runs (20 atoms): 117 to 175 s each on 16 vCPUs (Intel Xeon).", "r²SCAN, HSE06, dielectric-dependent hybrid and spin–orbit levels of a strained layer in the DFT code, 2 runs (20 atoms): 42 to 163 s each on 16 vCPUs (AMD EPYC, Intel Xeon).", "r²SCAN relaxation of the superlattice (100 atoms): 107 s on 16 vCPUs (Intel Xeon)."]}